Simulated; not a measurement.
{"formula": "C4H4BrN2NaO3", "space_group": "C2/c", "property": "point defect", "of": {"defect": "C vacancy", "site": ["C", "8f", 0.2135, 0.0473, 0.6699]}, "method": {"name": "HSE06 supercell at one k-point, with the atoms held where r²SCAN+rVV10 left them after a search in PBEsol, and corrected for its size", "program": "VASP 6.6.1, with our DFT code for the band gap and the permittivities, and pydefect 0.10.1 for the correction"}, "notes": ["The remaining notes are on the crystal's structure and ground state.", "The gap in r²SCAN+rVV10 is typically 20 to 30% too narrow, by our tests."], "caution": "Some of these results are doubtful; see the notes after them.", "structure": {"cell": {"a": 14.031, "b": 7.128, "c": 13.854, "beta": 103.03}, "sites": [["Na", "4e", 0, 0.1212, 0.25], ["Na", "4e", 0, 0.6339, 0.25], ["C", "8f", 0.1132, 0.1022, 0.6157], ["C", "8f", 0.1657, 0.083, 0.4599], ["C", "8f", 0.2135, 0.0473, 0.6699], ["C", "8f", 0.2246, 0.4556, 0.8915], ["O", "8f", 0.0454, 0.1258, 0.6565], ["O", "8f", 0.1535, 0.3596, 0.8571], ["O", "8f", 0.1489, 0.1151, 0.3709], ["N", "8f", 0.101, 0.1347, 0.5164], ["N", "8f", 0.2505, 0.493, 0.9917], ["H", "8f", 0.0377, 0.2005, 0.4791], ["H", "8f", 0.2044, 0.4464, 0.0349], ["H", "8f", 0.2107, 0.0359, 0.2349], ["H", "8f", 0.2483, 0.3221, 0.3021], ["Br", "8f", 0.0847, 0.3701, 0.125]], "relaxed_in": "r²SCAN+rVV10", "starting_structure": "a measured one from the Crystallography Open Database"}, "values": {"stable_charges": null, "transition_levels": null}, "ground_state": {"method": "r²SCAN+rVV10", "program": "our DFT code", "energy_above_hull_meV_per_atom": 88, "magnetic_order": "none"}, "notes_on_the_results": {"notes": ["Charges from +2 to −4 were calculated, in a supercell of 180 atoms whose images lie 12.8 Å apart. There, at one mean-value k-point, away from Γ, VASP relaxed 35 defect structures with PBEsol, and then, with r²SCAN+rVV10, the best at each charge that the defect held. A relaxation stops, often at its first step in the second functional, once it is predicted to gain under 4 meV more in the first or 8 meV in the second, and that gain is counted. One that runs out of steps may have up to 50 meV left. The size correction (after Kumagai and Oba) uses a static permittivity of 3.8 to 5.0 by axis. Of two sites it is on the one that is lowest at a charge of −2, by 0.76 eV in PBEsol. Its other charges were started only there, and on another site its levels may differ. Of the four sites that C has, only three were calculated.", "VASP then ran HSE06 on five of the defect's structures and on the perfect cell, with the atoms held. Those are the states that were stable in r²SCAN or might become so, and the hybrid hasn't tested any other charge. The valence-band top is the perfect cell's highest level, moved by r²SCAN's step from its k-point to the true top, and the gap of 4.5 eV is HSE06's by our DFT code.", "Its levels in HSE06 aren't settled, since not every run finished soundly.", "Counting from the valence-band top, the study from r²SCAN+rVV10's energies, in the same gap, has (+2/0) at 0.13 eV; (0/−1) at 4.36 eV.", "These further numbers aren't settled. By HSE06's own states, at +2, +1, 0 and −1, (+1/0) lies 0.40 eV above the valence-band top.", "The remaining notes are on the crystal's structure and ground state.", "Its volume ends 5% smaller than in the measured structure from which it began."], "on_the_method": {"known_error": "This sort of defect wasn't checked systematically, but donors' levels deeper than 0.1 eV were 0.3 eV from measured ones on average, and anion vacancies' 0.5 eV."}}, "run_times": {"this_property": ["Our DFT code, r²SCAN single point, 2 runs (60 atoms): 8 s (16 k-points) and 14 s (72 k-points) on 16 vCPUs (AMD EPYC).", "Our DFT code, r²SCAN single point with band energies, 3 runs (60 atoms): from 11 s (16 k-points, bands at 6 k-points) to 41 s (36 k-points, bands at 4 k-points) on 16 vCPUs, summing to 77 s.", "Our DFT code, HSE06 single point (60 atoms, 15 k-points): 2.3 min on 32 vCPUs (Intel Xeon).", "Our DFT code, r²SCAN DFPT Γ-point phonons, permittivity and Born charges with their ground state (60 atoms, 16 k-points, further k-points of its own for the field's response): 2.5 min on 16 vCPUs (AMD EPYC).", "pydefect, finite-size charge corrections, 39 runs: 2 to 4 s each on 4 vCPUs, summing to 2.0 min.", "Its runs, timed or not, include those on the perfect crystal, and the semilocal search for the defect's structures."]}}